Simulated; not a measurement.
{"formula": "Y2PdSn3", "space_group": "Cm", "property": "plasma frequency and Fermi velocity", "method": {"name": "r²SCAN", "program": "The DFT code and BoltzTraP2 26.3.1", "known_error": "In our tests on 28 metals, its plasma frequencies missed the measured ones by 13% in the median and were mostly too high, most of all in the magnets Fe and FeSn, at 1.7 and 2.6 times the measured."}, "notes": ["BoltzTraP2 interpolated the bands from 1014 irreducible k-points. The sums over the Fermi surface are at 300 K, without spin–orbit coupling. The plasma frequency is Drude's, unscreened. All electrons are taken to have one mean free path λ, which isn't calculated. Correlations that make electrons heavier are left out."], "values": {"plasma_frequency_eV": 3.02, "rms_fermi_velocity_1e5_m_per_s": 3.76, "resistivity_times_mean_free_path_1e-16_ohm_m2": 21.5, "lowest_plasma_frequency_eV": 2.66, "highest_plasma_frequency_eV": 3.31, "resistivity_times_mean_free_path_along_best_axis_1e-16_ohm_m2": 16.9, "resistivity_times_mean_free_path_along_worst_axis_1e-16_ohm_m2": 27.4}, "structure": {"cell": {"a": 11.289, "b": 4.576, "c": 7.243, "beta": 129.08}, "sites": [["Y", "2a", 0, 0, 0], ["Y", "2a", 0.1252, 0, 0.6137], ["Pd", "2a", 0.3903, 0, 0.5681], ["Sn", "2a", 0.4075, 0, 0.2077], ["Sn", "2a", 0.6807, 0, 0.951], ["Sn", "2a", 0.7427, 0, 0.4311]], "relaxed_in": "r²SCAN", "starting_structure": "a calculated one from the Alexandria database"}, "ground_state": {"method": "r²SCAN", "program": "dft", "energy_above_hull_meV_per_atom": 85, "magnetic_order": "none"}, "notes_on_the_results": {"notes": ["The plasma frequency is 3.31 eV at 5° from c, 3.04 along b and 2.66 at 5° from the normal to the bc plane, with a root mean square of 3.02. On their own k-mesh, these sums have 0.60 states per eV and atom at the Fermi level.", "The resistivity times λ is 16.9 × 10⁻¹⁶ Ω m² at 5° from c, 22.7 along b and 27.4 at 5° from the normal to the bc plane, with a harmonic mean of 21.5."]}, "run_times": {"this_property": ["r²SCAN single point with band energies (6 atoms, 288 k-points, bands at 137 k-points): 22 s on 4 vCPUs (AMD EPYC).", "r²SCAN single point with band energies, 4 runs (6 atoms, 288 k-points): from 13 s (bands at 418 k-points) to 28 s (bands at 1,014 k-points) on 16 vCPUs (AMD EPYC), summing to 75 s.", "BoltzTraP2, band interpolation and Boltzmann transport, 3 runs (6 atoms, 5 bands): from 5 s (137 irreducible k-points) to 8 s (1,014 irreducible k-points) on 4 vCPUs (AMD EPYC), summing to 18 s.", "Together these used 23 vCPU-minutes."]}}